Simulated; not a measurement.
{"formula": "Al3BC3", "space_group": "P6_3cm", "property": "point defect", "of": {"defect": "interstitial H"}, "method": {"name": "HSE06 supercell at one k-point, with the atoms held where r²SCAN left them after a search in PBEsol, and corrected for its size", "program": "VASP 6.6.1, with our DFT code for the band gap and the permittivities, and pydefect 0.10.1 for the correction", "known_error": "Hydrogen's levels were 0.09 eV from measured ones on average in eight semiconductors."}, "notes": ["Charges from +1 to −3 were calculated, in a supercell of 126 atoms whose images lie 10.2 Å apart. There, at one mean-value k-point, away from Γ, VASP relaxed 17 defect structures with PBEsol, and then, with r²SCAN, the best at each charge that the defect held. A relaxation stops, often at its first step in the second functional, once it is predicted to gain under 4 meV more in the first or 8 meV in the second, and that gain is counted. One that runs out of steps may have up to 50 meV left. The size correction (after Kumagai and Oba) uses a static permittivity of 8.8 to 16.7 by axis.", "Only its likeliest places were calculated, so a lower one may have been missed. Only the nearest neighbours are listed, so longer bonds may be left out.", "The remaining notes are on the crystal's structure and ground state.", "The gap in r²SCAN is typically 20 to 30% too narrow, by our tests."], "caution": "Some of these results are doubtful; see the notes after them.", "structure": {"cell": {"a": 5.901, "c": 15.854}, "sites": [["Al", "2a", 0, 0, 0], ["Al", "4b", "1/3", "2/3", 0.0288], ["Al", "6c", 0.3201, 0, 0.1442], ["Al", "6c", 0.3474, 0, 0.8894], ["B", "2a", 0, 0, 0.2767], ["B", "4b", "1/3", "2/3", 0.2608], ["C", "2a", 0, 0, 0.186], ["C", "2a", 0, 0, 0.3665], ["C", "4b", "1/3", "2/3", 0.1702], ["C", "4b", "1/3", "2/3", 0.3512], ["C", "6c", 0.3331, 0, 0.0169]], "relaxed_in": "r²SCAN", "starting_structure": "a calculated one from the Alexandria database"}, "values": {"host_band_gap_eV": 2.58, "stable_charges": null, "transition_levels": [{"charges": "+1/-1", "above_valence_band_eV": null, "below_conduction_band_eV": null}]}, "ground_state": {"method": "r²SCAN", "program": "our DFT code", "energy_above_hull_meV_per_atom": 0, "magnetic_order": "none"}, "notes_on_the_results": {"notes": ["VASP then ran HSE06 on three of the defect's structures and on the perfect cell, with the atoms held. Those are the states that were stable in r²SCAN or might become so, and the hybrid hasn't tested any other charge. The valence-band top is the perfect cell's highest level, moved by r²SCAN's step from its k-point to the true top, and the gap of 2.6 eV is HSE06's by our DFT code.", "As the Fermi level rises through the gap, the defect's charge seems to go from +1 to −1. (+1/−1) isn't settled: at a charge of 0, the search for a trapped electron found only one that has at most a quarter of its orbital on any one atom, and whose depth this method can't give. Such a carrier can still be a small polaron that one atom shares with its neighbours. By r²SCAN or r²SCAN+rVV10, with the self-interaction taken out, most that we examined had over two thirds of their orbital on seven atoms. Whatever that state's energy, the charges +1 and −1 cross 1.33 eV above the valence-band top and 1.24 eV below the conduction-band bottom, so the donor level is at least that deep. The charge of −1 may not be stable at all, since the state at a charge of 0 may lie lower.", "Counting from the valence-band top, the study from r²SCAN's energies, in the same gap, has (+1/−1) unsettled at 1.40 eV.", "At a charge of +1, it has 1 C at 1.10 Å. At a charge of −1, it has 1 B at 1.26 Å and 1 Al at 1.89 Å.", "HSE06 often makes so wide a gap too narrow, by a few tenths of an eV or, in the widest, by over 2 eV, so levels may lie further from one edge or both than is given, and one just inside the true gap may be missed."]}, "run_times": {"this_property": ["Our DFT code, r²SCAN single point (42 atoms, 32 k-points): 20 s on 4 vCPUs (Intel Xeon).", "Our DFT code, HSE06 single point with band energies (42 atoms, 32 k-points, bands at 1 k-point): 2.8 min on 16 vCPUs (Intel Xeon).", "Our DFT code, r²SCAN single point with band energies (42 atoms, 50 k-points, bands at 4 k-points): 18 s on 16 vCPUs (Intel Xeon).", "Our DFT code, r²SCAN DFPT Γ-point phonons, permittivity and Born charges with their ground state (42 atoms, 50 k-points, further k-points of its own for the field's response): 4.0 min on 16 vCPUs (Intel Xeon).", "pydefect, finite-size charge corrections, 27 runs: 2 to 9 s each on 4 vCPUs (AMD EPYC), summing to 94 s.", "Its runs, timed or not, include those on the perfect crystal, and the semilocal search for the defect's structures."]}}